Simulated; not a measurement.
{"formula": "Ba5Pt2O9", "space_group": "P321", "property": "point defect", "of": {"defect": "O vacancy", "site": ["O", "6g", 0.1764, 0.4938, 0.4664]}, "method": {"name": "DD-RSH-CAM supercell at one k-point, with the atoms held where r²SCAN left them after a search in PBEsol, and corrected for its size", "program": "VASP 6.6.1, with our DFT code for the band gap and the permittivities, and pydefect 0.10.1 for the correction", "known_error": "Seven anion vacancies' levels were 0.2 eV from measured ones on average."}, "notes": ["The remaining notes are on the crystal's structure and ground state.", "In our tests on compounds of Rh, Ir, Pd, Pt or Au with oxygen or a halogen, the gap in r²SCAN was typically 30 to 50% narrower than HSE06's, which may itself be too wide.", "With spin–orbit coupling a gap in r²SCAN is usually too narrow, so it needn't be nearer the real one than the gap without."], "caution": "Some of these results are doubtful; see the notes after them.", "values": {"host_band_gap_eV": 5.04, "stable_charges": [1, 0], "further_charges_may_be_stable": true, "transition_levels": [{"charges": "+1/0", "above_valence_band_eV": 1.49, "below_conduction_band_eV": 3.55}]}, "structure": {"cell": {"a": 10.188, "c": 8.926}, "sites": [["Ba", "1a", 0, 0, 0], ["Ba", "2d", "1/3", "2/3", 0.2466], ["Ba", "3e", 0.6339, 0, 0], ["Ba", "3f", 0.6697, 0, 0.5], ["Ba", "6g", 0.0313, 0.3347, 0.7361], ["Pt", "2c", 0, 0, 0.3458], ["Pt", "2d", "1/3", "2/3", 0.5912], ["Pt", "2d", "1/3", "2/3", 0.9001], ["O", "3f", 0.1484, 0, 0.5], ["O", "6g", 0.0069, 0.8329, 0.2215], ["O", "6g", 0.1718, 0.6497, 0.7458], ["O", "6g", 0.1754, 0.4897, 0.0251], ["O", "6g", 0.1764, 0.4938, 0.4664]], "relaxed_in": "r²SCAN", "starting_structure": "a calculated one from the Materials Project"}, "ground_state": {"method": "r²SCAN", "program": "our DFT code", "energy_above_hull_meV_per_atom": 0, "magnetic_order": "none"}, "notes_on_the_results": {"notes": ["Charges from +2 to 0 were calculated, in a supercell of 96 atoms whose images lie 10.2 Å apart. There, at one mean-value k-point, away from Γ, VASP relaxed six defect structures with PBEsol, and then, with r²SCAN, the best at each charge that the defect held. A relaxation stops, often at its first step in the second functional, once it is predicted to gain under 4 meV more in the first or 8 meV in the second, and that gain is counted. One that runs out of steps may have up to 50 meV left. The size correction (after Kumagai and Oba) uses a static permittivity of 16.1 to 19.2 by axis. Of three sites it is on the one that is lowest at a charge of +2, by 0.14 and 0.29 eV in PBEsol. Its other charges were started only there, and on another site its levels may differ. Of the five sites that O has, only three were calculated.", "VASP then ran DD-RSH-CAM on three of the defect's structures and on the perfect cell, with the atoms held. Those are the states that were stable in r²SCAN or might become so, and the hybrid hasn't tested any other charge. The valence-band top is the perfect cell's highest level, moved by r²SCAN's step from its k-point to the true top, and the gap of 5.0 eV is DD-RSH-CAM's by our DFT code. These values leave out spin–orbit coupling, which narrows the ground state's gap by 0.12 eV. DD-RSH-CAM's share of exact exchange falls from 100% at short range to 22% at long range, which is the inverse of the crystal's electronic permittivity, and is half way between at 0.4 Å. Where a band edge is made of d levels whose shell isn't full, DD-RSH-CAM's gap can be far too wide: by 1 to 3 eV in the monoxides from MnO to NiO (Liu et al., 2020, J. Phys.: Condens. Matter 32, 015502). In our tests it is 0.7 eV too wide in TiO₂, whose shell is empty, and in LiCoO₂, whose cobalt has no moment, it is 6.5 eV where HSE06 gives 4.2.", "As the Fermi level rises through the gap, the defect's charge goes from +1 to 0. (+1/0) lies 1.49 eV above the valence-band top and 3.55 eV below the conduction-band bottom. No negative state was found to be stable in the gap.", "Counting from the valence-band top, the study from r²SCAN's energies, in HSE06's gap of 3.7 eV, has (+1/0) at 1.00 eV. That puts (+1/0) 2.67 eV below HSE06's conduction-band bottom.", "At a charge of +1, with one unpaired electron and 53% of the atoms' spin on one Pt, its nearest Pt (at first 2.02 Å away) moves about 0.15 Å inwards. At a charge of 0, its nearest Pt (at first 2.02 Å away) moves about 0.25 Å inwards.", "At a charge of +2, DD-RSH-CAM leaves a force of 1.6 eV/Å, net of any in the perfect cell, on an atom of a localised state that misses being stable by 0.22 eV, so that state might gain up to some tenths of an eV by relaxing.", "No run was made at a negative charge, since the search stops where PBEsol shows no level of the defect's own for more electrons, so such a state isn't ruled out.", "The remaining notes are on the crystal's structure and ground state.", "The ground state's band edges weren't searched for again with spin–orbit coupling, so its gap with that may be too wide."]}, "run_times": {"this_property": ["Our DFT code, r²SCAN DFPT permittivity and Born charges with their ground state (48 atoms, 3×3×3 k-mesh, further k-points of its own for the field's response): 45 s on 16 vCPUs (AMD EPYC).", "Our DFT code, RPA@r²SCAN dielectric matrix at one q-point with its ground state (48 atoms, 1 k-point, 3,347 empty bands, 100 eV screening cutoff): 3.2 min on 16 vCPUs (AMD EPYC).", "Our DFT code, DD-RSH-CAM single point (48 atoms, 18 k-points): 6.7 min on 32 vCPUs (AMD EPYC).", "Our DFT code, DD-RSH-CAM's screened stand-in single point with band energies (48 atoms, 18 k-points, bands at 1 k-point): 7.5 min on 32 vCPUs (AMD EPYC).", "Our DFT code, r²SCAN single point (48 atoms, 18 k-points): 55 s on 4 vCPUs (AMD EPYC).", "Our DFT code, HSE06 single point with band energies (48 atoms, 18 k-points, bands at 1 k-point): 6.2 min on 32 vCPUs (AMD EPYC).", "Our DFT code, r²SCAN single point with band energies (48 atoms, 36 k-points, bands at 4 k-points): 20 s on 16 vCPUs (AMD EPYC).", "Our DFT code, r²SCAN DFPT Γ-point phonons, permittivity and Born charges with their ground state (48 atoms, 3×3×3 k-mesh, further k-points of its own for the field's response): 7.3 min on 16 vCPUs (AMD EPYC).", "pydefect, finite-size charge corrections, 9 runs: 2 to 4 s each on 4 vCPUs (AMD EPYC), summing to 24 s.", "Its runs, timed or not, include those on the perfect crystal, and the semilocal search for the defect's structures."]}}